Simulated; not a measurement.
{"formula": "SrLa2Al2O7", "space_group": "I4/mmm", "property": "phonon spectrum", "method": {"name": "harmonic phonons by finite displacements in r²SCAN", "program": "The DFT code for the forces and phonopy 4.13 for the interpolation, with our own scripts for the force constants and sums", "known_error": "In our tests of r²SCAN on insulators without moments, the highest optical frequency at Γ, without any longitudinal shift, was typically 1.3% from the measured one (91 crystals) and the entropy at 298 K 1.2% (62), with nine in ten within about 6 and 4%, but one soft polar mode was 30% too low."}, "notes": ["The force constants are from frozen waves at 4 distinct wavevectors, on a superlattice that is at least 7 Å across.", "The LO–TO splitting is from Born charges and ε∞ found by perturbation theory with r²SCAN.", "The optical frequencies at Γ are without the shift of the longitudinal modes.", "On a superlattice under 10 Å across the displacements may be off by 5% or more, since it has few of the long waves on which they rest.", "The sums over the modes are given whether or not the crystal survives to each temperature, and leave out anharmonicity and thermal expansion.", "An instability between the calculated wavevectors could be missed, as could a weak one to a uniform strain.", "The Debye temperature is that of a Debye spectrum with the same mean frequency, and can lie far from the usual one, which rests on the sound waves.", "The dispersion's lines are in the reciprocal axes of the conventional cell, and run from Γ up to the wave that doubles the primitive cell. A point with * is interpolated, which is least sure for the lowest branches, and can make a real mode imaginary. At ζ = 0 the longitudinal modes have their shift for that direction. On a superlattice under 10 Å across, a low mode with * can be off by half or more, as one was in our test of HfVGe.", "Wavevectors q are in the reciprocal axes of the conventional cell.", "The remaining notes are on the crystal's structure and ground state.", "The gap in r²SCAN is typically 20 to 30% too narrow, by our tests."], "values": {"has_imaginary_modes": false, "highest_frequency_cm-1": 807, "optical_frequencies_at_gamma_cm-1": [96, 96, 116, 116, 137, 181, 192, 192, 212, 212, 216, 263, 263, 300, 300, 311, 314, 330, 343, 346, 346, 395, 431, 431, 436, 436, 561, 633, 653, 653, 655, 655, 759], "highest_longitudinal_frequency_at_gamma_cm-1": 807, "frequencies_at_zone_boundary_cm-1": {"q = (0, 0, 1)": [62, 62, 69, 69, 96, 99, 118, 118, 197, 197, 203, 203, 207, 217, 276, 276, 293, 293, 328, 329, 345, 346, 346, 388, 431, 431, 436, 436, 527, 599, 632, 653, 653, 655, 655, 807], "q = (1/2, 0, 1/2)": [104, 104, 117, 119, 124, 131, 154, 161, 180, 188, 233, 238, 245, 259, 274, 288, 321, 326, 356, 369, 382, 384, 406, 407, 410, 453, 454, 502, 519, 590, 600, 623, 639, 642, 670, 756], "q = (1/2, 1/2, 0)": [112, 122, 123, 134, 139, 152, 154, 155, 161, 184, 192, 198, 199, 211, 223, 265, 272, 290, 314, 390, 395, 399, 434, 436, 451, 454, 472, 515, 515, 538, 539, 549, 560, 637, 740, 778]}, "dispersion_cm-1": {"(ζ, 0, 0)": {"ζ = 0": [0, 0, 0, 96, 96, 116, 116, 137, 181, 192, 212, 212, 216, 263, 263, 292, 300, 300, 311, 314, 330, 343, 346, 347, 395, 431, 431, 436, 561, 577, 633, 653, 653, 655, 724, 759], "ζ = 1/2*": [104, 104, 115, 123, 124, 129, 152, 163, 177, 204, 208, 238, 259, 268, 271, 280, 321, 324, 358, 369, 381, 384, 406, 407, 410, 446, 462, 500, 520, 589, 600, 623, 639, 641, 670, 756], "ζ = 1": [62, 62, 69, 69, 96, 99, 118, 118, 197, 197, 203, 203, 207, 217, 276, 276, 293, 293, 328, 329, 345, 346, 346, 388, 431, 431, 436, 436, 527, 599, 632, 653, 653, 655, 655, 807]}, "(ζ, ζ, 0)": {"ζ = 0": [0, 0, 0, 96, 96, 116, 116, 137, 181, 192, 212, 212, 216, 263, 263, 292, 300, 300, 311, 314, 330, 343, 346, 347, 395, 431, 431, 436, 561, 577, 633, 653, 653, 655, 724, 759], "ζ = 1/4*": [103, 109, 112, 112, 127, 136, 139, 147, 171, 197, 205, 228, 249, 260, 265, 295, 296, 302, 304, 333, 373, 397, 403, 404, 424, 450, 477, 484, 550, 552, 576, 578, 595, 645, 736, 777], "ζ = 1/2": [112, 122, 123, 134, 139, 152, 154, 155, 161, 184, 192, 198, 199, 211, 223, 265, 272, 290, 314, 390, 395, 399, 434, 436, 451, 454, 472, 515, 515, 538, 539, 549, 560, 637, 740, 778]}, "(0, 0, ζ)": {"ζ = 0": [0, 0, 0, 96, 96, 116, 116, 173, 181, 192, 192, 212, 212, 225, 263, 263, 300, 300, 314, 330, 343, 346, 346, 395, 431, 431, 436, 436, 526, 598, 633, 653, 653, 655, 655, 807], "ζ = 1/2*": [35, 35, 49, 87, 87, 117, 117, 141, 194, 194, 200, 208, 208, 221, 269, 269, 297, 297, 321, 329, 344, 346, 346, 392, 431, 431, 436, 436, 527, 598, 632, 653, 653, 655, 655, 807], "ζ = 1": [62, 62, 69, 69, 96, 99, 118, 118, 197, 197, 203, 203, 207, 217, 276, 276, 293, 293, 328, 329, 345, 346, 346, 388, 431, 431, 436, 436, 527, 599, 632, 653, 653, 655, 655, 807]}}, "density_of_states": {"bin_width_cm-1": 50, "percent_of_modes": [0, 3, 16, 8, 10, 9, 9, 7, 9, 6, 4, 7, 6, 1, 2, 3, 0]}, "mean_frequency_cm-1": 347, "mean_frequency_by_element_cm-1": {"Sr": 144, "La": 149, "Al": 418, "O": 412}, "debye_temperature_of_the_mean_frequency_K": 666, "widest_gap_cm-1": 16, "branch_groups": [{"branches": 35, "range_cm-1": [0, 740], "kinetic_energy_percent": {"O": 57, "La": 17, "Al": 17}}, {"branches": 1, "range_cm-1": [756, 807], "kinetic_energy_percent": {"O": 91}}], "zero_point_energy_meV_per_atom": 64.5, "vibrational_free_energy_meV_per_atom": {"50 K": 64, "100 K": 63, "200 K": 54, "298 K": 38, "600 K": -49, "1000 K": -220}, "vibrational_entropy_J_per_K_mol_atoms": {"50 K": 1.0, "100 K": 4.5, "200 K": 12.6, "298 K": 19.6, "600 K": 34.7, "1000 K": 46.8}, "isochoric_heat_capacity_J_per_K_mol_atoms": {"50 K": 2.7, "100 K": 7.9, "200 K": 15.5, "298 K": 19.4, "600 K": 23.2, "1000 K": 24.3}, "isochoric_specific_heat_at_298_K_J_per_g_K": 0.437, "mean_on_site_force_constant_N_per_m": {"Sr": 128, "La": 224, "Al": 313, "O": 188}, "rms_displacement_along_one_axis_at_298_K_Å": {"Sr": 0.073, "La": 0.061, "Al": 0.063, "O": 0.077}, "rms_displacement_along_one_axis_at_0_K_Å": {"Sr": 0.038, "La": 0.031, "Al": 0.043, "O": 0.056}, "rms_displacement_by_axis_at_298_K_Å": {"Sr": {"c": 0.078, "perpendicular to c": 0.071}, "La": {"c": 0.057, "perpendicular to c": 0.063}, "Al": {"c": 0.076, "perpendicular to c": 0.055}, "O": {"c": 0.081, "perpendicular to c": 0.076}}}, "measured": ["Measured: Debye temperature 586 K (polycrystal, 88.1% dense, from elastic constants, ultrasonic sound velocities)."], "structure": {"cell": {"a": 3.751, "c": 20.582}, "sites": [["Sr", "2a", 0, 0, 0], ["La", "4e", 0, 0, 0.1801], ["Al", "4e", 0, 0, 0.4107], ["O", "2b", 0, 0, 0.5], ["O", "4e", 0, 0, 0.2992], ["O", "8g", 0, 0.5, 0.099]], "relaxed_in": "r²SCAN", "starting_structure": "a calculated one from the Materials Project"}, "ground_state": {"method": "r²SCAN", "program": "dft", "energy_above_hull_meV_per_atom": 8, "magnetic_order": "none"}, "notes_on_the_results": {"notes": ["The zone's boundary is listed only where a wave doubles the cell. The softest mode there has 42% of its kinetic energy on La, 30% on Sr, 18% on O and 11% on Al, and moves the atoms mostly perpendicular to c. Sr moves furthest."]}, "run_times": {"this_property": ["r²SCAN single point (12 atoms, 200 k-points): 10 s on 4 vCPUs (AMD EPYC).", "r²SCAN single point, 37 runs: from 7 s (12 atoms, 200 k-points) to 21 s (24 atoms, 100 k-points) on 16 vCPUs (AMD EPYC), summing to 9.3 min.", "r²SCAN DFPT permittivity and Born charges with their ground state (12 atoms, 72 k-points, further k-points of its own for the field's response): 25 s on 4 vCPUs (Intel Xeon Platinum 8259CL).", "phonopy, phonon spectrum and thermal properties from given force constants (12 atoms): 3 s on 4 vCPUs (AMD EPYC).", "phonopy, phonon density of states from given force constants (12 atoms): 2 s on 4 vCPUs (AMD EPYC).", "phonopy, phonon dispersion from given force constants (12 atoms): 2 s on 4 vCPUs (AMD EPYC).", "Together these used 2.5 vCPU-hours."]}}